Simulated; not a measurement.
{"formula": "ScAg2Au", "space_group": "Pmmn", "property": "Bader charges", "method": {"name": "r²SCAN, with Bader's analysis of the density", "program": "our DFT code", "known_error": "In our tests on over 100 crystals, our DFT code's and VASP's mean charges of an element differed by 0.01 e in the median, and by about 0.3 e at most, in perchlorates, where our DFT code's match a calculation with all the electrons."}, "notes": ["A Bader charge is not an oxidation state: in a salt it's usually smaller, and in an alloy it also counts how the atoms share the space.", "Our own script averages the atoms' charges, and gives any maximum of the density on a bond between two like atoms of a non-metal or metalloid to those atoms.", "Electrons between the atoms, as in an electride, count as an atom's unless the density has a maximum there.", "The values leave out spin–orbit coupling."], "structure": {"origin_choice": 2, "cell": {"a": 4.861, "b": 5.766, "c": 5.139}, "sites": [["Sc", "2a", 0.25, 0.25, 0.1352], ["Ag", "4e", 0.25, 0.5024, 0.6454], ["Au", "2b", 0.25, 0.75, 0.1479]], "relaxed_in": "r²SCAN", "starting_structure": "a calculated one from the Open Quantum Materials Database"}, "values": {"mean_charges_e": {"Sc": 1.66, "Ag": -0.32, "Au": -1.02}, "mean_basin_volumes_Å3": {"Sc": 10.8, "Ag": 19.0, "Au": 23.2}}, "ground_state": {"method": "r²SCAN", "program": "our DFT code", "energy_above_hull_meV_per_atom": 44, "magnetic_order": "none"}, "run_times": {"this_property": ["Our DFT code, r²SCAN single point with Bader charges (8 atoms, 588 k-points): 37 s on 4 vCPUs (Intel Xeon)."]}}